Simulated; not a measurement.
{"formula": "Cs3In2Cl7", "space_group": "I4/mmm", "property": "relaxed structure and formation energy", "method": {"name": "r²SCAN+rVV10", "program": "dft"}, "notes": ["A learned potential took the relaxation's first steps, and DFT finished it. No distortion of lower symmetry was looked for, except any that an order of spins or orbitals brings, so the crystal may be unstable against one.", "The hull is built from a list of measured and predicted phases of these elements, in the same method. Most of those were relaxed by a learned potential and then loosely by DFT, which in a few left the potential's cell as it was.", "The states at the Fermi level are averaged over about 0.1 eV.", "A label such as Cs1 counts that element's sites, in the structure's order.", "The formation energy is relative to bcc Cs, fcc In and Cl₂ molecules.", "Our list of phases has no other structure of this formula, so none was compared."], "caution": "Some of these results are doubtful; see the notes after them.", "values": {"formation_energy_eV_per_atom": -1.836, "energy_above_hull_meV_per_atom": 72, "cohesive_energy_eV_per_atom": 3.24, "band_gap_eV": 0.0, "states_at_fermi_level_per_eV_per_atom": 0.16, "unenhanced_sommerfeld_coefficient_mJ_per_K2_per_mol_of_atoms": 0.39, "density_g_per_cm3": 3.66, "volume_Å3_per_atom": 33.16, "magnetic_order": "none", "dimensions_of_bonding": 3, "is_polar": false, "nearest_neighbours_Å": {"In–Cl": 2.67, "Cs–Cl": 3.41}, "neighbours": {"Cs1": "12 Cl at 3.78 Å [CsCl₁₂ cuboctahedron]", "Cs2": "9 Cl (1 at 3.41, 4 at 3.59 and 4 at 3.79 Å)", "In": "6 Cl (4 at 2.67, 1 at 2.71 and 1 at 2.74 Å) [InCl₆ octahedron]", "Cl1": "2 In at 2.74 Å (180° apart) and 4 Cs at 3.78 Å", "Cl2": "1 In at 2.71 Å and 5 Cs (1 at 3.41 and 4 at 3.79 Å)", "Cl3": "2 In at 2.67 Å (177° apart) and 4 Cs (2 at 3.59 and 2 at 3.78 Å)"}, "lowest_mixture_of_other_formulas": [{"formula": "Cs3InCl6", "space_group": "Pbcm", "share_of_atoms": 0.556, "formation_energy_eV_per_atom": -2.076, "structure_is_by_analogy": true}, {"formula": "Cs3In2Cl9", "space_group": "R-3c", "share_of_atoms": 0.389, "formation_energy_eV_per_atom": -1.942, "structure_is_from": "the Materials Project"}, {"formula": "In", "share_of_atoms": 0.056}], "energy_above_that_mixture_meV_per_atom": 72}, "structure": {"cell": {"a": 5.342, "c": 27.892}, "sites": [["Cs", "2a", 0, 0, 0], ["Cs", "4e", 0, 0, 0.1822], ["In", "4e", 0, 0, 0.4016], ["Cl", "2b", 0, 0, 0.5], ["Cl", "4e", 0, 0, 0.3046], ["Cl", "8g", 0, 0.5, 0.096]], "relaxed_in": "r²SCAN+rVV10", "before_relaxation": {"source": "a calculated one from the Alexandria database", "space_group": "I4/mmm", "cell": {"a": 5.476, "c": 28.398}, "sites": [["Cs", "2a", 0, 0, 0], ["Cs", "4e", 0, 0, 0.1826], ["In", "4e", 0, 0, 0.4018], ["Cl", "2b", 0, 0, 0.5], ["Cl", "4e", 0, 0, 0.3056], ["Cl", "8g", 0, 0.5, 0.0968]]}}, "notes_on_the_results": {"notes": ["Through its 6 Cl, In shares corners with 5 In (In–Cl–In 177 to 180°). That count leaves out Cs.", "The relaxed crystal is itself among the listed phases, one from Alexandria.", "No moments survive from a start with parallel spins.", "In our runs, under 1% of the halogen-rich crystals that began from a measured structure were metals without moments. So the real crystal may distort, split its valences or take moments, and have a gap, though HSE06 seldom opened one in such a metal's own structure."], "on_the_method": {"known_error": "On compounds with a large volume per atom in our tests, it missed measured formation enthalpies by 0.06 eV per atom and volumes by 1.7% on average. Its competing phases and elements may have used any of our builds. Put on one zero, their energies agreed within 0.13 meV per atom in nine of ten, but about one magnetic run in fifty ended in another state."}}, "run_times": {"relaxation_and_ground_state": ["The learned potential PET-MAD, first guess at the structure, which DFT may not use (12 atoms): 9 s on 4 vCPUs (Intel Xeon).", "r²SCAN+rVV10 single point, 3 runs (12 atoms): from 16 s (64 k-points, light settings) to 18 s (25 k-points, spin-polarised) on 4 vCPUs (Intel Xeon), summing to 51 s.", "r²SCAN+rVV10 single point (12 atoms, 256 k-points): 12 s on 16 vCPUs (Intel Xeon).", "r²SCAN+rVV10 relaxation, 2 runs (12 atoms): 11 s (100 k-points, 5 steps) and 19 s (256 k-points, 4 steps) on 16 vCPUs (Intel Xeon).", "r²SCAN+rVV10 single point with band energies (12 atoms, 128 k-points, bands at 65 k-points): 20 s on 16 vCPUs (Intel Xeon).", "Together these used 21 vCPU-minutes."]}}